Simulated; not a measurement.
{"formula": "CoBr2", "space_group": "P-3m1", "property": "the elastic constants, and the bulk, shear and Young's moduli", "method": {"name": "small strains, starting from the crystal as relaxed in LDA", "program": "our DFT code", "run_in": "LDA", "as_run": ["Our DFT code strained the relaxed crystal, in LDA."], "by_quantity": ["bulk modulus: LDA, Hill's mean"], "in_general": "The cell is strained slightly along each independent direction, its atoms are relaxed, and the elastic constants are read from the stresses, in the ground state's own method and magnetic order. The moduli are Hill's means for a dense polycrystal at 0 K. They say how a perfect crystal gives at first, and nothing of when it yields or breaks. Our DFT code, VASP or ABINIT gives the forces and stresses, and our own scripts fit the constants to them. Outside our DFT code they also relax the atoms, and they correct VASP's stress for its cutoff.", "caveats": ["The ground state's runs didn't search the filling of the open d or f shell, so a state of lower energy, perhaps with a gap, may have been missed."]}, "notes": ["Our DFT code strained the relaxed crystal, in LDA."], "caution": "Some of these results are doubtful; see the notes after them.", "values": {"bulk_modulus_in_GPa": 32, "shear_modulus_in_GPa": 17, "Young's_modulus_in_GPa": 44}, "structure": {"cell": {"a": 3.535, "c": 5.611}, "sites": [["Co", "1a", 0, 0, 0], ["Br", "2d", "1/3", "2/3", 0.2333]], "relaxed_in": "LDA", "starting_structure": "a calculated one from the Materials Project"}, "notes_on_the_results": {"notes": ["Elastic constants in GPa (atoms relaxed under strains of about 2%, x along a and y in the plane of a and b, averaged over magnetic domains): C₁₁ = 96.9, C₁₂ = 32.5, C₁₃ = 13.6, C₃₃ = 29.7, C₄₄ = 8.8, C₁₄ = −2.1.", "A polycrystal, by Hill's mean: bulk modulus 32.0 GPa, shear modulus 17.4 GPa, Young's modulus 44.2 GPa, Poisson's ratio 0.27. The crystal is so anisotropic that the mean is only a rough guide, since Reuss's and Voigt's bounds put the bulk modulus between 25.8 and 38.1 GPa and the shear modulus between 13.9 and 20.9 GPa."], "on_the_method": {"caveats": ["Its ground state is ferrimagnetic by opposed spins, unequal in size or number, on sites that are all alike in the starting structure."]}}, "run_times": {"this_calculation": ["Our DFT code, LDA relaxation in a fixed cell for the elastic constants, 9 runs (6 atoms, 3,971 k-points, spin-polarised): from 3.6 min (5 steps) to 28 min (6 steps) on 16 vCPUs (Intel Xeon), summing to 2.0 h."]}}